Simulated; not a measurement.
{"formula": "Ti2MnSi3", "space_group": "P6_3/mmc", "property": "magnetic ground state among collinear orders", "method": {"name": "r²SCAN", "program": "dft", "known_error": "On metals of V to Ni other than oxides and halides in our tests, it told rightly whether a magnet has a net moment or is an antiferromagnet in 82 of 96, made strong magnets' net moments 14% too large on average, and gave moments to 13 of 22 that have no magnetic order. Its competing phases and elements may have used any of our builds. Put on one zero, their energies agreed within 0.13 meV per atom in nine of ten, but about one magnetic run in fifty ended in another state."}, "notes": ["The moments are spins alone, and a site's is that within a sphere whose radius is about 0.4 of its atom's shortest bond.", "Plain r²SCAN's moments in the antiferromagnetic metals that we tested were about right where the measured ones are large, but 1 to 2 μB too high where those are about 2 μB or less. Plain r²SCAN also gives moments, small or large, to many metals that have no magnetic order."], "caution": "Some of these results are doubtful; see the notes after them.", "values": {"magnetic_order": "antiferromagnetic", "kind_of_order_is_decided_in_this_method": true, "net_moment_μB_per_formula_unit": 0.0, "site_moments_μB": {"Ti": [0.08, -0.08], "Mn": [1.37, -1.37]}, "list_of_orders": [{"order": "the ground state's order (spins opposed in all of the Mn–Mn pairs at 3.78 Å and 2/3 at 4.89 Å)", "energy_meV_per_magnetic_atom": -15.4}, {"order": "spins opposed in half of the Mn–Mn pairs at 3.78 Å and 2/3 at 4.89 Å", "energy_meV_per_magnetic_atom": -11.2}, {"order": "spins opposed in half of the Mn–Mn pairs at 3.78 Å and none at 4.89 Å", "energy_meV_per_magnetic_atom": -4.6}, {"order": "spins opposed in all of the Mn–Mn pairs at 3.78 Å and none at 4.89 Å", "energy_meV_per_magnetic_atom": -4.4}, {"order": "parallel spins", "energy_meV_per_magnetic_atom": 0}]}, "structure": {"cell": {"a": 4.887, "c": 7.577}, "sites": [["Ti", "4f", "1/3", "2/3", 0.0622], ["Mn", "2a", 0, 0, 0], ["Si", "6h", 0.8313, 0.6626, 0.25]], "relaxed_in": "r²SCAN", "starting_structure": "a calculated one from the Open Quantum Materials Database"}, "ground_state": {"method": "r²SCAN", "program": "dft", "energy_above_hull_meV_per_atom": 88}, "notes_on_the_results": {"notes": ["By their coarse meshes of k-points, the list's energies can be several meV off.", "Spins are opposed in all of the Mn–Mn pairs at 3.79 Å and in 2/3 at 4.89 Å. The spins form alternating (102) layers, 2.8 Å apart.", "This is the lowest state found from 12 collinear starts. The list's distances and energies, per Mn, are from rougher runs with fewer k-points, on the structure relaxed from parallel spins. With the two compared states relaxed and with the full k-points, this state lies 11.6 meV per Mn below parallel spins. The list leaves out further states, from +1.0 up.", "By our own fit to the orders' energies, the couplings compete. So a non-collinear order, which this search leaves out, is likely to be lower."]}}